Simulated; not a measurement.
{"formula": "Ca3CoN3", "space_group": "Cmcm", "property": "altermagnetism and spin splitting", "method": {"name": "r²SCAN", "program": "dft", "known_error": "Its classing of a given order agreed with a second analysis for all 137 antiferromagnets in our tests, so it is as sure as the calculated order and structure."}, "notes": ["These values belong to the calculated collinear order, which may well not be the real one, and another order would have others.", "In the calculated order, spins are opposed in half of the Co–Co pairs at 4.51 Å and in all at 4.97 Å. The real crystal's pattern can be another.", "The remaining notes are on the crystal's structure and ground state.", "A non-collinear magnetic order, of which none was calculated, may be lower.", "r²SCAN can choose the wrong magnetic order, or give one to a crystal that really has none."], "caution": "The crystal's structure or ground state is in some doubt; see the notes after the results.", "structure": {"cell": {"a": 8.505, "b": 9.931, "c": 4.972}, "sites": [["Ca", "4c", 0, 0.1074, 0.25], ["Ca", "8g", 0.2218, 0.3787, 0.25], ["Co", "4c", 0, 0.6896, 0.25], ["N", "4c", 0, 0.876, 0.25], ["N", "8g", 0.1982, 0.634, 0.25]], "relaxed_in": "r²SCAN", "starting_structure": "a calculated one from the Open Quantum Materials Database"}, "values": {"is_altermagnet": false, "largest_spin_moment_within_a_sphere_μB": 1.38}, "ground_state": {"method": "r²SCAN", "program": "dft", "energy_above_hull_meV_per_atom": 23, "magnetic_order": "antiferromagnetic"}, "notes_on_the_results": {"notes": ["It isn't an altermagnet, since a translation takes one spin's atoms to the other's, which makes the two spins' bands the same at every k-point. None of the orders that were searched is one.", "The remaining notes are on the crystal's structure and ground state.", "The crystal lies 23 meV per atom above another structure of this formula, one from the Materials Project in space group P6_3/m.", "Calculated moments can open a gap as narrow as this crystal's in one that is really a metal, as r²SCAN's do in TaSe₂, though a real gap may also be wider."]}}